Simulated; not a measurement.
{"property": "core-level binding energies and their shifts (XPS)", "surface": "zinc-blende ZnS(110), with one H₂S for each top Zn, a third of them split into SH and H", "species": "O (oxygen atom), after a reaction on the surface. It has become OH (with H from the slab, bonded to the surface's S). Within the slab 1 S–H bond opened.", "structure_from": "r²SCAN+rVV10 in our DFT code relaxed it, after a search with a learned potential. That search was for the whole adsorbate and met this product on the way, so other products may lie lower, and the barrier to it wasn't calculated.", "series": ["Core levels of the products of the adsorption of single atoms on zinc-blende ZnS(110), with one H₂S for each top Zn, a third of them split into SH and H, changing the element", "Core levels of the products of the adsorption of OHx on zinc-blende ZnS(110), with one H₂S for each top Zn, a third of them split into SH and H, changing the number of H"], "slab": "The slab was cut from the bulk crystal, with 5 atomic layers and a bare, relaxed back. The lowest 2 are held. The top's arrangement is the lowest in DFT of several that annealing with the learned potential PET-MAD-S proposed. Here its cell has 30 Zn, 36 S, 12 H and O in all, on 1.22 nm², which makes 0.82 of the added species per nm². Its whole H₂S molecules would probably leave at the temperatures of deposition. The clean face is metastable, as a rearranged form of a slab of 78 atoms lies about 0.1 eV lower in r²SCAN+rVV10.", "definition": "A binding energy is the energy that takes one electron out of that atom's core shell, with the other electrons relaxed and the nuclei held, as in the main line of an X-ray photoelectron spectrum (XPS). It counts from the clean face's vacuum level, with the substrate's own lines held where they are on the clean face, as spectra are aligned in practice. A measured spectrum counts from the sample's Fermi level, and so lies several eV lower, so it's the distances between the lines here, the substrate's included, that compare with one. A shift is this line less the other, so that a positive one is a higher binding energy. Its initial-state part is the change in the depth of the shell's Kohn–Sham level without a hole, and its final-state part is the rest, which is negative where the hole is better screened. Satellites, multiplets and vibrations are left out.", "method": "Plane-wave PAW DFT in VASP 6.6.1, in r²SCAN, HSE06 and PBEsol, all on that one structure, with a cutoff of 450 eV, real-space projectors, Gaussian smearing of 0.05 eV, a shifted 2×2 mesh, and the Coulomb kernel cut off across the vacuum. The PAW files are Zn, S_GW, H and O. Each energy is the difference of two self-consistent total energies, with and without the hole (ΔSCF). The hole is spherical and has no spin, and the rest of the core is frozen. The runs have no spin. The electron leaves the slab. Our own classical correction turns the thin slab, with a hole in every cell, into a thick solid with one hole. It treats the hole as a charge in a layered dielectric (after Komsa and Pasquarello, Phys. Rev. Lett. 110, 095505, 2013), whose permittivity is the slab's own answer to a field in r²SCAN. With a hole the bands' fillings are held, with few or no empty bands, so VASP's warnings of too few bands and of their order are expected. The energy is minimised until a step gains under 3 meV, or for at most 16 steps (twice, if those still gain over 30), in PBEsol from the ground state's orbitals, and then in each other functional from the last one's. That aims at the state which grows out of the ground state, though where the hole pulls an empty level down, electrons can drift into it. HSE06 took one point of that mesh, plus r²SCAN's change from there to the whole mesh. Charges are Bader's, from critic2, and count the hole's own. They're only a rough guide to a shift, since a hole makes its atom's basin swell, and the border between two atoms of one element moves easily. So a species' gain of Bader electrons overstates what the hole draws from the slab, most of all where its atom is bonded to the surface. A bond here is a distance within about 0.4 Å of the sum of two covalent radii.", "scale": "The calculation gives only differences, so each functional is made to match one measured line of each element, which no shift depends on: O 1s at 539.9 eV in H2O gas (as given by Ozaki et al., 2016); S 2p3/2 at 170.2 eV in H2S gas (as given by Jolly, 1980); Zn 2p3/2 at 1021.8 eV from the Fermi level in zinc (as given by the X-Ray Data Booklet), with HSE06 made to match r²SCAN on ZnMe2 gas instead. ", "known_errors": "Our lab check was on bare and ended faces of Si, Ge, diamond and SiC, small organic molecules on Si and Ge, and bare III–V faces. r²SCAN missed 31 measured shifts between two lines of one element in one sample by 0.12 eV on average, or 25% of their mean size (HSE06 by 0.12 eV and PBEsol by 0.14 eV), and by 0.6 at most, and had the right sign in 24 of the 25 of 0.2 eV or more. It missed 6 distances between lines of unlike elements by 0.17 eV on average, or 0.06% (HSE06 by 0.16 eV and PBEsol by 0.24 eV), and by 0.3 at most. In a change of those from one species or surface to another it missed by 0.23 eV, or 25% of the changes' mean size. That met our own marks. It had no case like this one, with such a species on this sort of substrate, so these values' errors may be larger. The scale of Zn is set in a metallic crystal, and carries over to other materials less well. On such scales r²SCAN's binding energies of gases were off from measurements by -0.1 to +0.1 eV for Sn, -1.2 to -0.3 eV for Ti, -1.1 to -0.3 eV for Cr, +0.3 to +0.4 eV for Fe and +0.2 to +0.9 eV for Co (at most 0.3%), and no other element was tested. A distance between such a line and another element's has that error too, and shifts between like compounds should be surer. On the molecules by which we chose the PAW files, r²SCAN's shifts differed on average from those of all-electron PySCF, whose whole core relaxes, by 0.03 eV for O (2%; 8 molecules; 0.05 eV in the final-state part alone), 0.29 eV for S (6%; 6 molecules; 0.05 eV in the final-state part alone) and 0.14 eV for Zn (6%; 3 molecules; 0.29 eV in the final-state part alone). In tests on a few insulators and semiconductors, a line moved by 0.03 eV on average and 0.16 at most with the holes twice as far apart, at the same coverage (21 holes, in PBEsol); by 0.03 eV on average and 0.10 at most with a thicker slab (9 holes, in PBEsol); by 0.01 eV on average and 0.08 at most with a finer k-mesh (15 holes, in PBEsol); by 0.03 eV on average and 0.13 at most with a cutoff of 600 eV and exact projectors (9 holes, in r²SCAN). Between our thin slabs of one compound, the distance of the substrate's own lines from each other varies by up to about 0.4 eV (0.7 in SrTiO₃). No shift of a surface species from a free molecule was checked against measurements, and such a one also has the error of the face's vacuum level. The lines are for this coverage, and include the field of the species in the other cells. In three PBEsol tests outside metals, a quarter of the coverage moved a line by 0.14 to 0.37 eV, or 14 to 27% of the species' change to the vacuum level. A line also depends on its structure: bonds 0.02 Å shorter moved one molecule's Hf 4f by 0.22 eV.", "substrate": {"about": "Its own lines are of a hole on one atom near the clean slab's middle, which is only 6 Å under its outermost atoms, moved by their initial-state shifts to the mean of that element's atoms there.", "binding_energy_eV": {"Zn 2p3/2": {"r²SCAN": 1026.57, "HSE06": 1026.63, "PBEsol": 1026.46}, "S 2p3/2": {"r²SCAN": 166.37, "HSE06": 166.36, "PBEsol": 166.47}}, "electronic_permittivity_in_the_slab's_middle_in_r²SCAN": 5.5, "change_of_the_vacuum_level_from_the_clean_face's_in_r²SCAN_eV": -0.09}, "lines": [{"line": "O 1s", "atom": "O1", "which_is": "O in OH, bonded to H, and to S of the surface", "atoms_like_it_with_itself": 1, "bond_lengths_ang": {"H": [1.02], "surface S": [1.64]}, "hydrogen_bonds": ["accepted from S, 1.98 Å from the H", "donated to S, 1.98 Å from the H"], "height_over_the_clean_face's_outermost_heavy_atom_ang": 0.3, "doubt": "Its energy was slow to settle, probably as electrons drifted into a level that the hole pulls down. So every functional's value may include some or all of that transfer, and a measured line may be split, or lie higher. ", "binding_energy_eV": {"r²SCAN": 537.65, "HSE06": 537.71, "PBEsol": 537.57}, "shifts": [{"from": "free H2O's O bonded to 2 H", "eV": {"r²SCAN": -2.25, "HSE06": -2.19, "PBEsol": -2.33}, "initial-state_part_in_r²SCAN_eV": 1.57, "final-state_part_in_r²SCAN_eV": -3.82}], "in_r²SCAN": {"bader_charge_without_and_with_the_hole_e": [-1.2, -0.74], "species'_gain_of_bader_electrons_with_the_hole": 0.49, "correction_for_the_hole's_images_already_included_eV": 2.54}}, {"line": "S 2p3/2", "atom": "S2", "which_is": "surface S bonded to H and Zn, and to O of the species", "atoms_like_it_with_itself": 1, "bond_lengths_ang": {"H": [1.38], "Zn": [2.42], "species O": [1.64]}, "hydrogen_bonds": ["donated to S, 2.24 Å from the H"], "height_over_the_clean_face's_outermost_heavy_atom_ang": -0.2, "doubt": "Its energy was slow to settle, probably as electrons drifted into a level that the hole pulls down. So every functional's value may include some or all of that transfer, and a measured line may be split, or lie higher. ", "binding_energy_eV": {"r²SCAN": 169.47, "HSE06": 169.65, "PBEsol": 169.32}, "shifts": [{"from": "the substrate's own line", "eV": {"r²SCAN": 3.1, "HSE06": 3.29, "PBEsol": 2.85}, "initial-state_part_in_r²SCAN_eV": 2.43, "final-state_part_in_r²SCAN_eV": 0.67}], "in_r²SCAN": {"bader_charge_without_and_with_the_hole_e": [0.48, 0.32], "correction_for_the_hole's_images_already_included_eV": 2.49}}, {"line": "S 2p3/2", "atom": "S3", "which_is": "surface S bonded to 3 Zn", "atoms_like_it_with_itself": 1, "bond_lengths_ang": {"Zn": [2.3, 2.3, 2.33]}, "hydrogen_bonds": ["accepted from O, 1.98 Å from the H"], "height_over_the_clean_face's_outermost_heavy_atom_ang": -2.0, "binding_energy_eV": {"r²SCAN": 166.09, "HSE06": 166.05, "PBEsol": 166.22}, "shifts": [{"from": "the substrate's own line", "eV": {"r²SCAN": -0.28, "HSE06": -0.31, "PBEsol": -0.26}, "initial-state_part_in_r²SCAN_eV": -0.45, "final-state_part_in_r²SCAN_eV": 0.17}], "in_r²SCAN": {"bader_charge_without_and_with_the_hole_e": [-0.98, -0.61], "correction_for_the_hole's_images_already_included_eV": 2.42}}], "agreement_of_the_functionals": {"shifts_whose_sign_they_agree_on": 3, "shifts_whose_sign_they_disagree_on": 0, "their_mean_span": "0.21 eV, or 11% of the shifts' mean size"}, "clean_face's_top_atoms'_binding_energies_in_r²SCAN_eV": ["S bonded to 2 H and Zn, 0.1 Å deep: 168.48", "S bonded to H and Zn, 0.0 Å deep: 166.49", "S bonded to H and 3 Zn, 2.2 Å deep: 167.68", "S bonded to 3 Zn, 1.9 Å deep: 166.10", "S bonded to 4 Zn, 3.8 Å deep: 166.49"], "structure": {"about": "In Å, with z along the outward normal. The atoms with lines are numbered, and the rest of the species and the slab's nearest atoms follow.", "cell_ang": [[11.391, 0.0, 0.0], [0.0, 10.739, 0.0], [0.0, 0.0, 21.0]], "atoms": ["O1 0.00 0.00 0.00", "S2 1.19 -1.01 -0.50", "S3 -0.89 1.68 -2.31", "H -0.32 0.56 -0.79", "H 1.99 -0.08 -1.15", "H -1.83 -0.74 -0.20", "Zn -0.97 0.44 -4.24", "Zn -2.82 2.93 -2.41", "Zn 0.99 3.07 -2.29", "Zn 0.67 -2.28 -2.50", "H 3.85 -1.39 0.14", "H 4.09 0.17 -1.08", "H -3.56 -0.01 -0.87", "S -3.10 -1.18 -0.33", "H -1.32 4.46 -0.41", "S 2.79 -3.46 -2.49"]}, "run_times": ["the ground state of a slab in VASP, in PBEsol and then r²SCAN, with its answer to a field (79 atoms): 491 s on 16 vCPUs (Intel Xeon).", "the ground state of a slab in VASP, in PBEsol and then r²SCAN and then HSE06 (79 atoms): 984 s on 16 vCPUs (Intel Xeon).", "a core hole of a slab in VASP, in PBEsol and then r²SCAN, 3 runs (79 atoms): 360 to 457 s each on 16 vCPUs (AMD EPYC).", "a core hole of a slab in VASP, in PBEsol and then r²SCAN and then HSE06, 3 runs (79 atoms): 688 to 1,169 s each on 16 vCPUs (AMD EPYC)."]}